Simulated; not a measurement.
{"title": "A matched pair for the selective deposition of Mo: MoOCl₄, with Hacac as the inhibitor, on Mo(110) and on SiO₂", "precursor": "MoOCl₄ [tetrachlorooxomolybdenum]", "inhibitor": "Hacac [acetylacetone (enol)]", "co-reactant": "H₂ [hydrogen]", "series": ["Selective deposition: each precursor, after Hacac [acetylacetone (enol)], on two surfaces. The first is bare Mo(110), and the second is amorphous SiO₂ with 4.1 OH per nm²", "Selective deposition: MoOCl₄ [tetrachlorooxomolybdenum], after each inhibitor, on two surfaces. The first is bare Mo(110), and the second is amorphous SiO₂ with 4.1 OH per nm²"], "method": "Plane-wave PAW DFT, on periodic slabs. Learned potentials quenched any glass and proposed the poses and paths, and r²SCAN+rVV10 refined the lowest, so it gives the structures, bond lengths and charges. The other functionals' energies are single points on those structures, with hybrids only where the slab has a gap. A lower pose or path may exist, and only a few sorts of first reaction were searched. On a layer those were up to three sorts at what is left of the surface, and one attack on the inhibitor.", "known_errors": "Such calculations failed our test of whether they predict a measured selectivity. A kinetic rule, which we fixed beforehand, turned their energies into a call of growth on one surface, on the other, or with no selectivity. It was right for 22 of 50 published cases (44%), where always saying “no selectivity” is right for 25. Of the 25 selective cases it got 6 and had 3 backwards, and it called 9 of the other 25 selective. Where all the functionals agreed it was right for 19 of 38. On 24 further cases it got 11, as does that same guess. This tests the slabs, the energies and that rule together, and says nothing of any one energy's accuracy. The simpler comparisons of rates that are given here weren't tested themselves, and neither they nor the methods' agreement should be read as a forecast of whether or where a film grows. Each surface is one small, ideal patch, which is taken to stay as it is. A rate is that of the most reactive site that was found, however scarce, so a face with few such sites can seem as reactive as one with many. Steps, grain boundaries, dirt, later reactions, the precursor's decomposition in the gas and the growth of nuclei are left out, so a ratio of first steps' rates isn't a film's selectivity. This method's transition states missed our check against measurements: r²SCAN+rVV10 put 18 of 19, mostly of small molecules on silicon and metals, lower against the gas than experiments do, and was off by 0.38 eV on average (76% of their mean size, or 3.7 decades in a rate at 250 °C), and rev-vdW-DF2 by 0.30 eV (59%). A second check judged r²SCAN+rVV10's mean errors by pass marks that we fixed beforehand. Its measurements are mostly of small molecules, and its desorptions mostly of weakly bound ones, near 200 K. The 55 free-energy barriers to desorption from metals were 22% off, mostly too high, which passes, but is no better than guessing one value for all (rev-vdW-DF2 was 30% off, mostly too low, and misses). Without Au and Ag r²SCAN+rVV10's error is 32%, which would miss. The 31 on bare oxides and graphite were 18% off, which passes (rev-vdW-DF2 was 29% off, and misses). The 20 prefactors of desorption were 1.5 decades off, mostly too high, which only just passes, but is no better than guessing one value for all. The 16 free-energy barriers to a first reaction on metals were 26% off, mostly too low, which misses (rev-vdW-DF2 was 26% off, mostly too low, and misses). The 14 free-energy barriers to a layer's decomposition on metals were 51% off, mostly too high, which misses, and is no better than guessing one value for all (rev-vdW-DF2 was 50% off, and misses). The worst was four times too high, in a perfect layer that left its fragments no free site, and 3 more layers gave no value. The 10 chances that a precursor reacts at a collision were 4.2 decades off, too high in 8, which misses, and is no better than guessing one value for all (rev-vdW-DF2 was 4.0 decades off, too high in 8, and misses). About half of those references are our estimates from the dose that saturates a face, whereas the calculation is for its best site. The 12 chances that H₂ or CH₄ reacts at a collision with a metal were 1.6 decades off, too high in 12, which passes (rev-vdW-DF2 was 1.0 decades off, too high in 10, and passes). The 43 full layers' densities were 27% off, which misses. On metals the outcome was right for 42 of 43 molecules that react on heating, and 18 of 27 that leave whole, which misses. Another 5 of its slowest cases hadn't ended. No rate was checked for a precursor of Mo, Ru or Hf, on a native oxide, or for any precursor on a layer. The SiO₂ slab isn't in its lowest form. The values here count from the slab as it was prepared, unless they say otherwise.", "definitions": "Energies are electronic ones, in eV, with no zero-point term. A binding energy, a top and a reaction energy count from the surface and the molecule apart, and are negative where they lie lower. A reaction's top is its highest saddle, or what stands in for one, and its products may lie higher still. Its barrier is that top above the whole molecule's bound state, as it's given. No barrier was searched between that state and the gas or a path's start, so the desorption barrier is taken as the binding's size. A reaction's values are those of the site where its path was followed, and its product may lie lower at another. A table of the fastest reaction's rates takes each method's own fastest at each temperature. But on a layer each reaction's way in from the gas was followed too, and gives the top where it's the harder step. A layer's loss counts from the intact layer, with any co-reactant apart. It's that of one of the better-held molecules, so a weaker one may go sooner, and the last ones later. A method that has no value for it is given r²SCAN+rVV10's in the fates. Those and the uptakes are a freshly dosed layer's, before any co-reactant. A star marks what is bound to the surface, and ·H a molecule or ligand that has taken up a hydrogen.", "rates": {"about": "Rates are by transition-state theory, from each named method's energies on r²SCAN+rVV10's structures, with a value for each temperature. The spread is the range of the methods' logarithms. rev-vdW-DF2 and optB88-vdW are close kin, so their agreement shows little. Gases are ideal, with their translation, rigid rotation, symmetry number and spin. Calculated vibrations are r²SCAN+rVV10's harmonic ones, of the whole molecule and of the surface's light atoms that it engages. A small imaginary one counts as real, and any under 50 cm⁻¹ is raised to that. Vibrations from the clean face are r²SCAN+rVV10's harmonic ones for the same sort of state without the inhibitor, so they leave out any entropy that crowding takes. Estimated vibrations come from a rule of ours, which turns a gas's rigid motions into soft vibrations and is fitted to calculated ones, so their prefactors are only typical ones. On 919 calculated states, most of them outside that fit, it misses the free energy's thermal part by 12% on average (about 13-fold in a rate at 280 °C), and by far more with bulky ligands, so it's shifted to match a like calculated state where there is one. Every site is taken to cover 0.2 nm², to match the calculated one, to ignore its neighbours and to trap each molecule that strikes it while it's empty. Desorption follows from that by detailed balance. “At once” marks a constant over kT/h, about 10¹³ s⁻¹, where this theory fails and no spread is given. A reaction's rate is how fast an unreacted site is converted for good, if that were its only reaction. A product can fall back until its by-product leaves, or until a further step uses it up, which is assumed to take a second. Only the time that a site spends unreacted is counted, so a rate can exceed that step's. A layer's group that leaves as a molecule counts as lost only once it's in the gas. An H atom that splits off an arriving molecule on a metal is assumed not to return. The rate includes the wait for a molecule, so it can't exceed the collisions, and methods that all reach that limit may still differ on the barrier. Tunnelling, other conformers and a weakly bound molecule's free gliding are left out, so the spread isn't the whole error. These are single steps on an ideal face, and not rates of growth.", "celsius": [250, 400, 550], "pressures_Pa": {"precursor": 10, "inhibitor": 100, "co-reactant": 100}}, "surfaces": {"Mo(110)": {"is": "bare Mo(110)", "work_function_eV": {"r²SCAN+rVV10": 4.74}}, "SiO₂": {"is": "amorphous SiO₂ with 4.1 OH per nm²", "note": "This is one patch of 1.5 nm² of one glass, whose sites differ from each other and from other patches'. It has strained small rings, and hollows about 5 Å deep.", "slab's_band_edges_from_the_vacuum_eV": {"r²SCAN+rVV10": {"highest_filled": -8.15, "lowest_empty": -1.93}, "HSE06-D3(BJ)": {"highest_filled": -9.09, "lowest_empty": -1.75}}}}, "precursor_on_the_clean_surfaces": {"Mo(110)": {"cell": "1.12 nm², 64 atoms before the gas, 3×3 k-points and 540 eV", "doubts": ["Some of these results are doubtful; see the notes after them."], "whole_molecule": "No adsorbed state in which it stays whole is given.", "fastest_reaction_by_r²SCAN+rVV10_at_400_C": {"equation": "MoOCl₄ → MoOCl₃* + Cl*", "doubts": ["Some of these results are doubtful; see the notes after them."], "sort": "scission of its Mo–Cl bond", "bader_charge_of_the_gas's_atoms_at_its_end_e": -2.13, "reaction_energy_eV": {"r²SCAN+rVV10": -7.1, "rev-vdW-DF2": -6.48, "optB88-vdW": -6.42, "spread": "0.68 eV (10%)"}, "vibrations": "calculated", "notes_on_the_results": {"doubts": ["No barrier was found on the path to its product, so its rate is an upper limit."]}}, "log10_rate_of_the_fastest_reaction_per_site_per_second": {"r²SCAN+rVV10": [4.2, 4.1, 4.1], "rev-vdW-DF2": [4.2, 4.1, 4.1], "optB88-vdW": [4.2, 4.1, 4.1], "spread": [0.0, 0.0, 0.0]}, "other_reactions": [{"equation": "MoOCl₄ → MoCl₄* + O*", "doubts": ["Some of these results are doubtful; see the notes after them."], "r²SCAN+rVV10": {"top_eV": -6.28, "reaction_energy_eV": -8.04}, "notes_on_the_results": {"doubts": ["Its saddle is DFT's version of a proposed path's top, and wasn't joined to the reactants and the product, so a higher one may lie on the way.", "Its reaction energy is that of a lower form of the product, to which no way was calculated."]}}], "notes_on_the_results": {"doubts": ["No bound state of the whole molecule was found.", "The search for poses also met a reacted state (MoOCl₄ → MoOCl* + Cl* + Cl* + Cl*) at about -8.4 eV in r²SCAN+rVV10, below the bound molecule and every product on the surface that is given. No path to it is given, so the molecule may be held more firmly than these values and rates suggest."]}}, "SiO₂": {"cell": "1.45 nm², 101 atoms before the gas, 1×1 k-points and 540 eV", "whole_molecule": {"held_by": "1 bond between its Mo and the face's O and 1 hydrogen bond between its Cl and the face's H", "shortest_distances_Å": {"its Mo to the face's O": 2.42, "its Cl to the face's H": 2.36}, "its_most_stretched_bond": "Mo–Cl, by 4%", "bader_charge_of_the_bound_molecule_e": -0.02, "binding_energy_eV": {"r²SCAN+rVV10": -0.96, "rev-vdW-DF2": -0.78, "optB88-vdW": -0.95, "HSE06-D3(BJ)": -0.97, "ωB97M-V": -0.99, "spread": "0.21 eV (22%)"}, "vibrations": "calculated", "desorption": {"log10_prefactor_per_second_at_400_C": 17.2, "log10_rate_constant_per_second": {"r²SCAN+rVV10": [9.2, 11.0, 12.1], "rev-vdW-DF2": [10.9, 12.3, 13.2], "optB88-vdW": [9.3, 11.0, 12.1], "HSE06-D3(BJ)": [9.0, 10.9, 12.0], "ωB97M-V": [8.9, 10.7, 11.9], "spread": [2.0, 1.6, 1.3]}}}, "fastest_reaction_by_r²SCAN+rVV10_at_400_C": {"equation": "O–H* + MoOCl₄ → O–MoOCl₃* + HCl", "doubts": ["Some of these results are doubtful; see the notes after them."], "sort": "exchange of its Cl with the face's O–H", "lengths_at_its_top_Å": {"O–Mo, forming": 3.18}, "barrier_eV": {"r²SCAN+rVV10": 0.66, "rev-vdW-DF2": 0.58, "optB88-vdW": 0.61, "HSE06-D3(BJ)": 0.63, "ωB97M-V": 0.68, "spread": "0.10 eV (15%)"}, "top_eV": {"r²SCAN+rVV10": -0.3, "rev-vdW-DF2": -0.2, "optB88-vdW": -0.33, "HSE06-D3(BJ)": -0.34, "ωB97M-V": -0.31, "spread": "0.14 eV (47%)"}, "reaction_energy_with_the_by_product_in_the_gas_eV": {"r²SCAN+rVV10": 0.03, "rev-vdW-DF2": 0.08, "optB88-vdW": -0.03, "HSE06-D3(BJ)": -0.04, "ωB97M-V": -0.06, "spread": "0.14 eV"}, "the_same_with_the_product_settled_to_a_lower_form_which_the_rates_do_not_use_eV": {"r²SCAN+rVV10": -0.5, "rev-vdW-DF2": -0.35, "optB88-vdW": -0.5, "HSE06-D3(BJ)": -0.54, "ωB97M-V": -0.63, "spread": "0.28 eV (56%)"}, "desorption_barrier_of_the_by_product_eV": {"r²SCAN+rVV10": 0.5, "rev-vdW-DF2": 0.4, "optB88-vdW": 0.44, "HSE06-D3(BJ)": 0.42, "ωB97M-V": 0.36, "spread": "0.14 eV (28%)"}, "vibrations": "calculated", "log10_prefactor_per_second_at_400_C": 13.0, "notes_on_the_results": {"doubts": ["Its top is that of an earlier step, on the one way that DFT traced back from its path's start, and another way might be lower."]}}, "log10_rate_of_the_fastest_reaction_per_site_per_second": {"r²SCAN+rVV10": [1.4, 1.0, 0.8], "rev-vdW-DF2": [0.5, 0.3, 0.2], "optB88-vdW": [1.8, 1.3, 1.0], "HSE06-D3(BJ)": [1.9, 1.4, 1.1], "ωB97M-V": [1.6, 1.1, 0.9], "spread": [1.4, 1.1, 0.9]}, "other_reactions": [{"equation": "O–H* + MoOCl₄ → O–MoCl₄(OH)*", "doubts": ["Some of these results are doubtful; see the notes after them."], "r²SCAN+rVV10": {"top_eV": -0.11, "reaction_energy_eV": -0.13}, "notes_on_the_results": {"doubts": ["At 400 °C its product mostly falls back.", "Its product is only a shoulder just past the saddle, and no settled form of it was found."]}}]}}, "inhibitor_on_the_clean_surfaces": {"Mo(110)": {"cell": "1.12 nm², 64 atoms before the gas, 3×3 k-points and 540 eV", "whole_molecule": {"held_by": "2 bonds between its O and the face's Mo and 6 bonds between its C and the face's Mo", "shortest_distances_Å": {"its O to the face's Mo": 2.04, "its C to the face's Mo": 2.22}, "its_most_stretched_bond": "C–O, by 10%", "bader_charge_of_the_bound_molecule_e": -1.25, "binding_energy_eV": {"r²SCAN+rVV10": -2.92, "rev-vdW-DF2": -2.55, "optB88-vdW": -2.43, "spread": "0.49 eV (17%)"}, "vibrations": "calculated", "desorption": {"log10_prefactor_per_second_at_400_C": 20.0, "log10_rate_constant_per_second": {"r²SCAN+rVV10": [-8.1, -1.8, 2.1], "rev-vdW-DF2": [-4.5, 1.0, 4.4], "optB88-vdW": [-3.3, 1.9, 5.2], "spread": [4.8, 3.7, 3.1]}}}, "fastest_reaction_by_r²SCAN+rVV10_at_400_C": {"equation": "Hacac → C₅H₇O₂* + H*, by C–H scission", "doubts": ["Some of these results are doubtful; see the notes after them."], "sort": "scission of one of its C–H bonds", "lengths_at_its_top_Å": {"C–H, parting": 1.49}, "bader_charge_of_the_gas's_atoms_at_its_end_e": -1.76, "barrier_eV": {"r²SCAN+rVV10": 0.21, "rev-vdW-DF2": 0.19, "optB88-vdW": 0.23, "spread": "0.04 eV (19%)"}, "top_eV": {"r²SCAN+rVV10": -2.71, "rev-vdW-DF2": -2.35, "optB88-vdW": -2.2, "spread": "0.51 eV (19%)"}, "vibrations": "calculated", "log10_prefactor_per_second_at_400_C": 13.3, "notes_on_the_results": {"doubts": ["Its reaction energy is that of a lower form of the product, to which no way was calculated."]}}, "log10_rate_of_the_fastest_reaction_per_site_per_second": {"r²SCAN+rVV10": [5.4, 5.3, 5.3], "rev-vdW-DF2": [5.4, 5.3, 5.3], "optB88-vdW": [5.4, 5.3, 5.3], "spread": [0.0, 0.0, 0.0]}, "other_reactions": [{"equation": "Hacac → acac* + H*, by O–H scission", "r²SCAN+rVV10": {"top_eV": -2.21}}]}, "SiO₂": {"cell": "1.45 nm², 101 atoms before the gas, 1×1 k-points and 540 eV", "whole_molecule": {"held_by": "1 hydrogen bond between its O and the face's H", "shortest_distances_Å": {"its O to the face's H": 1.67}, "bader_charge_of_the_bound_molecule_e": 0.05, "binding_energy_eV": {"r²SCAN+rVV10": -1.15, "rev-vdW-DF2": -1.07, "optB88-vdW": -1.32, "HSE06-D3(BJ)": -1.18, "ωB97M-V": -1.15, "spread": "0.25 eV (22%)"}, "vibrations": "calculated", "desorption": {"log10_prefactor_per_second_at_400_C": 17.9, "log10_rate_constant_per_second": {"r²SCAN+rVV10": [7.9, 10.2, 11.5], "rev-vdW-DF2": [8.7, 10.8, 12.1], "optB88-vdW": [6.3, 8.9, 10.5], "HSE06-D3(BJ)": [7.6, 9.9, 11.4], "ωB97M-V": [7.9, 10.2, 11.6], "spread": [2.4, 1.9, 1.6]}}}, "fastest_reaction_by_r²SCAN+rVV10_at_400_C": {"equation": "OH* + Hacac → acac* + H₂O", "doubts": ["Some of these results are doubtful; see the notes after them."], "sort": "condensation of its O–H with the face's O–H group", "lengths_at_its_top_Å": {"O–H, parting": 1.37, "Si–O, parting": 1.82, "H–O, forming": 1.07, "Si–O, forming": 1.77}, "barrier_eV": {"r²SCAN+rVV10": 1.35, "rev-vdW-DF2": 1.36, "optB88-vdW": 1.5, "HSE06-D3(BJ)": 1.45, "ωB97M-V": 1.43, "spread": "0.15 eV (11%)"}, "top_eV": {"r²SCAN+rVV10": 0.2, "rev-vdW-DF2": 0.3, "optB88-vdW": 0.18, "HSE06-D3(BJ)": 0.27, "ωB97M-V": 0.28, "spread": "0.12 eV (60%)"}, "desorption_barrier_of_the_by_product_eV": {"r²SCAN+rVV10": 0.53, "rev-vdW-DF2": 0.36, "optB88-vdW": 0.45, "HSE06-D3(BJ)": 0.33, "ωB97M-V": 0.49, "spread": "0.20 eV (38%)"}, "vibrations": "calculated", "log10_prefactor_per_second_at_400_C": 11.8, "notes_on_the_results": {"doubts": ["A stretch of its way has no located saddle, and a higher one may lie there."]}}, "log10_rate_of_the_fastest_reaction_per_site_per_second": {"r²SCAN+rVV10": [-3.6, -3.0, -2.6], "rev-vdW-DF2": [-4.6, -3.8, -3.2], "optB88-vdW": [-3.5, -2.9, -2.5], "HSE06-D3(BJ)": [-4.2, -3.5, -3.0], "ωB97M-V": [-4.0, -3.6, -3.1], "spread": [1.1, 0.9, 0.7]}, "other_reactions": [{"equation": "Hacac → acac* + H*, by O–H scission, opening one of the face's Si–O bonds", "r²SCAN+rVV10": {"top_eV": 0.27}, "notes_on_the_results": {"doubts": ["At 400 °C its product mostly falls back."]}}]}}, "inhibitor_layers": {"Mo(110)": {"form": "a layer of C₅H₇O₂ from Hacac, held by C–Mo and O–Mo bonds (Hacac → C₅H₇O₂* + ½ H₂)", "height_Å": 4.3, "bonds_to_the_face": {"C–Mo": {"for_each_molecule": 4.0, "mean_Å": 2.37}, "O–Mo": {"for_each_molecule": 4.6, "mean_Å": 2.19}}, "share_of_the_face_hidden_from_above": 0.97, "widest_opening_from_above_Å": 0.9, "widest_opening_with_one_missing_Å": 2.8, "energy_of_adding_the_first_eV": {"r²SCAN+rVV10": -3.29, "rev-vdW-DF2": -3.01, "optB88-vdW": -2.99, "spread": "0.30 eV (9%)"}, "loss_by_H₂": {"equation": "C₅H₇O₂* + H₂ → Hacac + H*", "doubts": ["Some of these results are doubtful; see the notes after them."], "reaction_energy_with_the_by_product_in_the_gas_eV": {"r²SCAN+rVV10": 1.3, "rev-vdW-DF2": 1.06, "optB88-vdW": 1.21, "spread": "0.24 eV (18%)"}, "vibrations": "calculated", "log10_rate_per_molecule_per_second": {"rev-vdW-DF2": [-3.8, -2.2, -1.1], "optB88-vdW": [-4.4, -2.6]}, "notes_on_the_results": {"doubts": ["The layer is crowded, in that its weakest molecule gains 2.1 eV less than a lone one in r²SCAN+rVV10. Any one molecule's loss can relieve that, so a fast loss may only thin the layer."]}}}, "SiO₂": {"doubts": ["Some of these results are doubtful; see the notes after them."], "molecules_in_the_cell": 1, "molecules_per_nm2": 0.7, "height_Å": 4.3, "bonds_to_the_face": {"O–Si": {"for_each_molecule": 2.0, "mean_Å": 1.82}}, "hydrogen_bonds": {"the face's O–H to its O": {"for_each_molecule": 1.0, "mean_Å": 1.97}}, "share_of_the_face_hidden_from_above": 0.24, "widest_opening_from_above_Å": 8.0, "face's_protons_left_in_the_cell": {"O–H": 7}, "energy_of_adding_the_first_eV": {"r²SCAN+rVV10": -1.19, "rev-vdW-DF2": -1.0, "optB88-vdW": -1.19, "HSE06-D3(BJ)": -1.16, "ωB97M-V": -1.25, "spread": "0.25 eV (21%)"}, "notes_on_the_results": {"doubts": ["By r²SCAN+rVV10 this form wouldn't be taken up in 100 s at 100 Pa and then stay for a second, between 100 and 300 °C, so the layer may not form.", "The layer that we call full hides 24% of the face, not counting the face's own groups, and has an opening 8.0 Å wide. One more molecule can be added, and only our criterion on its energy stops the layer there."]}}}, "precursor_on_a_full_layer": {"Mo(110)": {"cell": "1.54 nm², with 158 atoms in the slab and its layer, 2×2 k-points and a cutoff of 540 eV", "doubts": ["Some of these results are doubtful; see the notes after them."], "not_searched": ["The products of an attack at the O that anchors the inhibitor, with a ligand going to the face's Mo didn't keep their bonds as DFT relaxed them."], "whole_molecule": {"held_by": "the charge that it has traded with the surface, with no bond or hydrogen bond, going by distances", "shortest_distances_Å": {"its O to an inhibitor's H": 2.07}, "height_of_its_Mo_above_the_undisturbed_layer's_highest_heavy_atom_Å": 1.9, "bader_charge_of_the_bound_molecule_e": -0.92, "binding_energy_eV": {"r²SCAN+rVV10": -2.11, "rev-vdW-DF2": -1.69, "optB88-vdW": -1.93, "spread": "0.42 eV (20%)"}, "vibrations": "estimated", "desorption": {"log10_prefactor_per_second_at_400_C": 16.6, "log10_rate_constant_per_second": {"r²SCAN+rVV10": [-2.4, 1.8, 4.5], "rev-vdW-DF2": [1.7, 5.0, 7.1], "optB88-vdW": [-0.7, 3.2, 5.6], "spread": [4.1, 3.2, 2.6]}}}, "fastest_reaction_by_r²SCAN+rVV10_at_400_C": {"equation": "MoOCl₄ → MoOCl₃* + Cl*", "doubts": ["Some of these results are doubtful; see the notes after them."], "sort": "scission of its Mo–Cl bond", "lengths_at_its_top_Å": {"Mo–Cl, parting": 2.92}, "barrier_eV": {"r²SCAN+rVV10": 1.08, "rev-vdW-DF2": 1.08, "optB88-vdW": 1.05, "spread": "0.03 eV (3%)"}, "top_eV": {"r²SCAN+rVV10": -1.04, "rev-vdW-DF2": -0.61, "optB88-vdW": -0.88, "spread": "0.43 eV (41%)"}, "reaction_energy_eV": {"r²SCAN+rVV10": -1.73, "rev-vdW-DF2": -1.33, "optB88-vdW": -1.5, "spread": "0.40 eV (23%)"}, "vibrations": "from the clean face and estimated", "log10_prefactor_per_second_at_400_C": 12.2, "notes_on_the_results": {"doubts": ["By r²SCAN+rVV10 at 400 °C its product mostly falls back, so its rate rests on the assumed further step, and would be higher if that is quicker.", "Its saddle wasn't followed down to the reactants and the products.", "Its product has a MoOCl₃ with no bond to the face or the layer. Whether that would stay wasn't calculated."]}}, "note_on_the_rates": "They take the molecule to wait as the bound ion, whose coverage isn't known. An empty site's rate, which is an upper limit, has a log10 of -1.5 at 400 °C in r²SCAN+rVV10.", "log10_rate_of_the_fastest_reaction_per_site_per_second": {"r²SCAN+rVV10": [-4.5, -3.8, -3.8], "rev-vdW-DF2": [-4.3, -4.5, -6.1], "optB88-vdW": [-5.0, -4.2, -5.1], "spread": [0.7, 0.7, 2.3]}, "other_reactions": [{"doubts": ["Some of these results are doubtful; see the notes after them."], "r²SCAN+rVV10": {"top_eV": -1.45, "reaction_energy_eV": -1.61}, "notes_on_the_results": {"doubts": ["Its top is a constrained structure, and no saddle.", "At 400 °C its product mostly falls back.", "Its top is a structure with its reacting bonds held near the proposed lengths, since DFT's own scan from there met no smooth crest (a tenth of such scans rose by over 0.2 eV and then fell).", "The search moved inhibitors by up to 2.1 Å across the face, and the energies include that. No barrier to those moves was calculated, so the layer may block more than this shows.", "Other bonds changed too, or an inhibitor was pushed up, and the energies include that."]}}], "notes_on_the_results": {"doubts": ["The bound precursor is partly or wholly an ion, with no bond to the face or the layer. Such ions repel, so this binding holds only for about one to a cell, and doesn't show that they would fill the sites. No hybrid checked that transfer of charge, which semilocal functionals tend to overstate."]}}, "SiO₂": "It wasn't calculated, since this layer isn't shown to stay at any of these temperatures, by any of the methods."}, "precursor_on_a_layer_with_one_molecule_missing": {"Mo(110)": {"cell": "1.54 nm², with 144 atoms in the slab and its layer, 2×2 k-points and a cutoff of 540 eV", "whole_molecule": {"held_by": "bonding of its O to the face's Mo, bonding of its Cl to the face's Mo, bonding of its Mo to an inhibitor's O and bonding of its Mo to the face's Mo", "shortest_distances_Å": {"its Cl to the face's Mo": 2.53, "its O to the face's Mo": 2.02}, "height_of_its_Mo_above_the_undisturbed_layer's_highest_heavy_atom_Å": -0.1, "bader_charge_of_the_bound_molecule_e": -1.86, "binding_energy_eV": {"r²SCAN+rVV10": -4.38, "rev-vdW-DF2": -3.35, "optB88-vdW": -3.58, "spread": "1.03 eV (24%)"}, "vibrations": "estimated", "desorption": {"log10_prefactor_per_second_at_400_C": 17.6, "log10_rate_constant_per_second": {"r²SCAN+rVV10": [-23.4, -14.3, -8.5], "rev-vdW-DF2": [-13.5, -6.6, -2.2], "optB88-vdW": [-15.7, -8.2, -3.6], "spread": [9.9, 7.7, 6.3]}}}, "reactions": "No further reaction was searched, since in the learned potential the precursor reacts freely with the face itself. The products of scission of its Mo–Cl bond didn't keep their bonds as DFT relaxed them."}, "SiO₂": "It wasn't calculated, since this layer isn't shown to stay at any of these temperatures, by any of the methods."}, "comparison": {"about": "These are calculated steps on ideal slabs, and no forecast of whether or where a film grows, even where the methods agree. A rule that we built on such steps called 22 of 50 published cases of selective deposition rightly (44%), where always saying “no selectivity” gets 25. What follows comes from the same states as the rates above. The precursor's uptake is how often an empty site gains it for at least a second. Where the bound molecule stays that long, every collision is assumed to count, less any that a calculated saddle before that state turns back. Otherwise it's the collisions times the chance of its likeliest reaction that leaves its central atom there. It has a range where a product can fall back or carry that atom off, or where the whole molecule, if it ignored its neighbours, would fill most sites but leaves within a second, as the further step that uses that state up takes a second or no time. Where r²SCAN+rVV10 has a by-product leave within that second, its calculated exit is the further step, and gives no range. By our own criterion the inhibitor stays where a lone molecule takes the layer's form within 100 s at 100 Pa, and then can't return to the gas within a second. A form that loses an H to a metal, or an acidic one to a bare metallic nitride's N or a metal's adsorbed O (whose hop to the metal is assumed), stays instead unless it's over 0.2 eV uphill in free energy, with that H adsorbed or gone as H₂ at 0.1 Pa, and always where we lack the H's energy. The layer is then taken to be complete, unless heat removes one of its molecules, or takes one over the top of a scission on a metal (other than a β hydrogen's), within a second, which may only thin it, and the precursor then has no rate. Nor has it where a form that wouldn't last crosses such a top, or loses one of two fragments other than H, sooner than it returns to the gas. Otherwise, where no form stays the surface is taken to be clean, though a few molecules may still break there, and where only another form does, whose layer wasn't calculated, the precursor has no rate. A layer is full by our own cut-off on what a further molecule gains, and a missing molecule's site is as it was before the inhibitor came. Further bonds, cross-links and reactions of a molecule's leftover ligands are left out, and only a few sorts of loss were searched. A form that has given off a by-product is assumed not to return, though on a hydroxylated oxide it might, by taking a neighbouring OH's proton.", "the_inhibitor's_fate": {"Mo(110)": {"note": "These leave out its decomposition, which has no calculated rate.", "r²SCAN+rVV10": ["stays unless it decomposes", "stays unless it decomposes", "stays unless it decomposes"], "rev-vdW-DF2": ["stays unless it decomposes", "stays unless it decomposes", "stays but may not fill its layer"], "optB88-vdW": ["stays unless it decomposes", "stays unless it decomposes", "stays unless it decomposes"]}, "SiO₂": {"r²SCAN+rVV10": ["doesn't stay", "doesn't stay", "doesn't stay"], "rev-vdW-DF2": ["doesn't stay", "doesn't stay", "doesn't stay"], "optB88-vdW": ["doesn't stay", "doesn't stay", "doesn't stay"], "HSE06-D3(BJ)": ["doesn't stay", "doesn't stay", "doesn't stay"], "ωB97M-V": ["reacts too slowly to stay", "doesn't stay", "doesn't stay"]}}, "log10_of_the_precursor's_uptake_on_Mo(110)_over_that_on_SiO₂": {"without the inhibitor": {"r²SCAN+rVV10": [2.7, 3.1, 3.3], "rev-vdW-DF2": [3.6, 3.8, 3.8], "optB88-vdW": [2.4, 2.8, 3.0], "spread": [1.2, 1.0, 0.8]}}, "at_400_C": {"without the inhibitor": "By r²SCAN+rVV10, on Mo(110) the precursor is taken up by reacting (MoOCl₄ → MoOCl₃* + Cl*), at about 10^4 s⁻¹. On Mo(110) DFT didn't search for a barrier on the way to that path's start, so the rate may be too high. On SiO₂ the precursor is taken up by reacting (O–H* + MoOCl₄ → O–MoOCl₃* + HCl), at about 10^1 s⁻¹. On SiO₂ that reaction may have an easier way than the one that is given, so the rate may be too low. Its calculated uptake is at least tenfold faster on Mo(110) by all 3 methods. It's over 1 s⁻¹ on both by all 3 methods."}}, "run_times": {"about": "Measured hours of all the calculations that this pair draws on, most of which other records share. A card is a GPU.", "programs": ["dft", "dft", "PET-MAD-S 1.6.0", "simple-dftd3 1.7"], "r²SCAN+rVV10": {"core_hours": 1365.0, "card_hours": 0.03}, "rev-vdW-DF2": {"core_hours": 130.76}, "optB88-vdW": {"core_hours": 126.01}, "HSE06-D3(BJ)": {"core_hours": 1.21, "card_hours": 0.1}, "ωB97M-V": {"core_hours": 4.08, "card_hours": 0.21}, "searches, and other runs": {"core_hours": 447.79, "card_hours": 0.25}}}